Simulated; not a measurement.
{"formula": "LuPd3", "space_group": "Pm-3m", "property": "relaxed structure and ground state", "method": {"name": "PBE+D3", "program": "dft", "in_general": "The crystal is relaxed with density functional theory in a plane-wave PAW code, using PBE+D3, with spin. That is PBE, a GGA functional, with the D3(BJ) correction for dispersion forces. DFT starts from a learned potential's guess (PET-MAD or PET-OMat) where that lies near the starting structure, and from the starting structure too where the guess goes far. A few collinear magnetic orders are tried wherever a moment survives, and the relaxation keeps the starting symmetry unless such an order lowers it. All this is at 0 K, for perfectly ordered crystals, without zero-point energy, spin–orbit coupling or a Hubbard U."}, "structure": {"cell": {"a": 4.032}, "sites": [["Lu", "1a", 0, 0, 0], ["Pd", "3c", 0, 0.5, 0.5]], "relaxed_in": "PBE+D3", "starting_structure": "a measured one from the Crystallography Open Database", "before_relaxation": {"space_group": "Pm-3m", "cell": {"a": 4.029}, "sites": [["Lu", "1a", 0, 0, 0], ["Pd", "3c", 0, 0.5, 0.5]]}}, "values": {"volume_Å3_per_atom": 16.39, "density_g_per_cm3": 12.52, "formation_energy_eV_per_atom": -0.893, "band_gap_eV": 0.0, "magnetic_order": "none"}, "measured": ["Measured at an unlisted temperature: a = 4.029 Å (Erdmann and Keller, Journal of Solid State Chemistry 7, 40, 1973; COD 1523562). The relaxed volume is 0.2% larger."], "notes_on_the_results": {"notes": ["Relaxed LuPd₃: space group Pm-3m, 4 atoms in the primitive cell, 16.39 Å³ per atom, 12.52 g/cm³", "Neighbours: Lu has 12 Pd at 2.85 Å [cuboctahedron]. Pd has 4 Lu at 2.85 Å and 8 Pd at 2.85 Å [cuboctahedron].", "Formation energy: −0.893 eV per atom, from hcp Lu (space group P6_3/mmc) and fcc Pd (space group Fm-3m).", "Magnetism: no moments. No lower state came from starting with parallel spins.", "Band gap (PBE+D3): none, so it is a metal. The density of states at the Fermi level, averaged over about 0.1 eV, is 0.61 per eV per atom."]}, "run_times": {"this_calculation": ["PBE+D3 single point, 4 runs (4 atoms): from 2 s (500 k-points, light settings) to 3 s (500 k-points, spin-polarised, light settings) on 4 vCPUs (AMD EPYC), summing to 11 s.", "PBE+D3 relaxation, 2 runs (4 atoms): 4 s (9×9×9 k-mesh, 5 steps) and 11 s (3,456 k-points, 4 steps) on 4 vCPUs (AMD EPYC).", "PBE+D3 single point with band energies (4 atoms, 686 k-points, bands at 140 k-points): 5 s on 4 vCPUs (AMD EPYC).", "s-dftd3, D3 dispersion energies at several volumes (4 atoms): 1 s on 4 vCPUs (AMD EPYC).", "Together these used 2.1 vCPU-minutes."]}}